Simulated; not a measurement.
{"formula": "YFe2", "space_group": "Fd-3m", "property": "relaxed structure and ground state", "method": {"name": "r²SCAN", "program": "ABINIT 10.8.3", "in_general": "The crystal is relaxed with density functional theory in ABINIT, a plane-wave PAW code, using r²SCAN, a meta-GGA functional, with spin. DFT starts from a learned potential's guess (PET-MAD or PET-OMat) where that lies near the starting structure, and from the starting structure too where the guess goes far. A few collinear magnetic orders are tried wherever a moment survives, and the relaxation keeps the starting symmetry unless such an order lowers it. All this is at 0 K, for perfectly ordered crystals, without zero-point energy, spin–orbit coupling, a Hubbard U or long-range dispersion forces. ABINIT's PAW files are the JTH set, which was made with PBE.", "caveats": ["In our tests r²SCAN made most magnetic metals' net moments too large, a few by over half. A weak moment can be several times too large, and even a large one may not be real.", "r²SCAN puts the magnetic metals Cr, Fe and Co too low in energy beside many of their compounds, so one that has been made can seem unstable, most of all where that element is among its competing phases. In our tests, the formation energies of CoSb, Co₂P, Zr₂Co, HfCo₂, FeGe, FeSi and Cr₃Si lay about 0.1 to 0.2 eV per atom above measured ones, but those of Pt's alloys with Cr or Fe (CrPt₃, FePt, FePt₃ and Fe₃Pt) lay about as far below."]}, "notes": ["r²SCAN puts the magnetic metals Cr, Fe and Co too low in energy beside many of their compounds, so one that has been made can seem unstable, most of all where that element is among its competing phases. In our tests, the formation energies of CoSb, Co₂P, Zr₂Co, HfCo₂, FeGe, FeSi and Cr₃Si lay about 0.1 to 0.2 eV per atom above measured ones, but those of Pt's alloys with Cr or Fe (CrPt₃, FePt, FePt₃ and Fe₃Pt) lay about as far below.", "In our tests r²SCAN made most magnetic metals' net moments too large, a few by over half. A weak moment can be several times too large, and even a large one may not be real."], "values": {"volume_Å3_per_atom": 16.64, "density_g_per_cm3": 6.67, "formation_energy_eV_per_atom": 0.042, "band_gap_eV": 0.0, "magnetic_order": "ferrimagnetic", "net_spin_moment_μB_per_formula_unit": 3.66, "largest_atomic_spin_moment_μB": 2.57}, "structure": {"origin_choice": 2, "cell": {"a": 7.364}, "sites": [["Y", "8a", 0.125, 0.125, 0.125], ["Fe", "16d", 0.5, 0.5, 0.5]], "relaxed_in": "r²SCAN", "starting_structure": "a calculated one from the Materials Project", "before_relaxation": {"space_group": "Fd-3m", "origin_choice": 2, "cell": {"a": 7.349}, "sites": [["Y", "8a", 0.125, 0.125, 0.125], ["Fe", "16d", 0.5, 0.5, 0.5]]}}, "notes_on_the_results": {"notes": ["Relaxed YFe₂: space group Fd-3m, 6 atoms in the primitive cell, 16.64 Å³ per atom, 6.67 g/cm³", "Neighbours: Y has 12 Fe at 3.05 Å and 4 Y at 3.19 Å. Fe has 6 Fe at 2.60 Å and 6 Y at 3.05 Å [icosahedron].", "Formation energy: 0.042 eV per atom, from hcp Y (space group P6_3/mmc, ferromagnetic in r²SCAN, unlike the real metal; the moments lower it by about 40 meV per atom) and ferromagnetic bcc Fe (space group Im-3m).", "Magnetism: ferrimagnetic, with a net moment of 3.66 μB per formula unit (μ₀M = 0.854 T). The moments within atomic spheres, whose radii are about 0.4 of each atom's shortest bond and so grow with it, are Y −0.57, Fe 2.57 μB.", "This is the lowest state found from seven collinear starts. On the structure relaxed from parallel spins, rougher runs with fewer k-points give the states these energies in meV per Fe, by the share of Fe–Fe pairs that are opposed: parallel on Fe with Y opposed, 0; 1/4 at 2.60 Å and half at 4.51 Å, +109; 1/3 at 2.60 Å and 2/3 at 4.51 Å, +146; 2/3 at 2.60 Å and 1/3 at 4.51 Å, +283. With each relaxed and with the full k-points, the best other state whose large spins aren't parallel lies 78 meV per Fe higher. The list leaves out further states, from +315 up.", "Band gap (r²SCAN): none, so it is a metal. The density of states at the Fermi level, averaged over about 0.1 eV, is 1.17 per eV per atom. Its spin polarisation is 76%, in favour of the minority spin."]}, "run_times": {"this_calculation": ["ABINIT, r²SCAN single point, 11 runs: from 53 s (6 atoms, 6×6×6 k-mesh, light settings) to 2.3 h (12 atoms, 256 k-points, spin-polarised) on 16 vCPUs, summing to 6.0 h.", "The learned potential PET-OMat, finite-difference Hessian to precondition DFT's relaxation, 3 runs: from 10 s (12 atoms) to 12 s (6 atoms) on 4 vCPUs (AMD EPYC), summing to 32 s.", "ABINIT, r²SCAN relaxation, 3 runs (spin-polarised): from 5.9 min (6 atoms, 6×6×6 k-mesh, 4 steps) to 1.9 h (12 atoms, 108 k-points, 4 steps) on 16 vCPUs (Intel Xeon), summing to 2.4 h.", "ABINIT, r²SCAN single point with band energies (6 atoms, 8×8×8 k-mesh, bands at 51 k-points, spin-polarised): 5.1 min on 16 vCPUs (Intel Xeon).", "Together these used 136 vCPU-hours."]}}